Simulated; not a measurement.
{"formula": "VNi6Sn", "space_group": "P4/mmm", "property": "electric field gradients and quadrupole couplings", "method": {"name": "r²SCAN", "program": "our DFT code", "known_error": "In our tests on 74 crystals, 83 quadrupole couplings of various elements lay typically 10% from the measured ones, and within 25% four times in five, though small ones can be far off."}, "notes": ["The gradients are for atoms at rest. Vzz is the tensor's principal value of largest size. A coupling is the size of eQVzz/h, for the isotope's tabulated quadrupole moment Q (Stone, IAEA, INDC(NDS)-0833, 2021). A site's number counts its element's sites in the structure's order.", "Spin–orbit coupling is left out, which can move the gradients at and beside Sn. In our tests it moved some heavy elements' by next to nothing, and Bi's in Bi₂Se₃ by over half."], "caution": "Some of these results are doubtful; see the notes after them.", "values": {"sites": {"V": {"Vzz_1e21_V_per_m2": 0.34, "asymmetry": 0.0, "Vzz_axis": "along c", "isotope": "51V", "quadrupole_coupling_size_MHz": 0.421, "highest_NQR_line_MHz": 0.09}, "Ni1": {"Vzz_1e21_V_per_m2": -4.61, "asymmetry": 0.0, "isotope": "61Ni", "quadrupole_coupling_size_MHz": 18.1, "highest_NQR_line_MHz": 9.03}, "Ni2": {"Vzz_1e21_V_per_m2": -3.67, "asymmetry": 0.0, "isotope": "61Ni", "quadrupole_coupling_size_MHz": 14.4, "highest_NQR_line_MHz": 7.19}, "Ni3": {"Vzz_1e21_V_per_m2": -3.64, "asymmetry": 0.38, "isotope": "61Ni", "quadrupole_coupling_size_MHz": 14.2, "highest_NQR_line_MHz": 7.29}, "Sn": {"Vzz_1e21_V_per_m2": 1.66, "asymmetry": 0.0}}}, "structure": {"cell": {"a": 3.614, "c": 7.172}, "sites": [["V", "1a", 0, 0, 0], ["Ni", "1c", 0.5, 0.5, 0], ["Ni", "1d", 0.5, 0.5, 0.5], ["Ni", "4i", 0, 0.5, 0.2316], ["Sn", "1b", 0, 0, 0.5]], "relaxed_in": "r²SCAN", "starting_structure": "a calculated one from the Alexandria database"}, "ground_state": {"method": "r²SCAN", "program": "our DFT code", "energy_above_hull_meV_per_atom": 12, "magnetic_order": "none"}, "notes_on_the_results": {"notes": ["By Löwdin's projections, V's d orbitals hold 3.93 electrons, and dxy + dx²−y² − (dxz + dyz)/2 − dz² is +0.01, with z along the axis of Vzz. These counts move charge from anions to cations, so they compare only between sites with like neighbours, and to about 0.03 electron. A positive imbalance makes Vzz more positive, but uneven p orbitals, which aren't counted, often outweigh it.", "The gradient at Ni1, Ni2 and Ni3 is less sure than the known error says. In our repeats of gradients over 0.3 × 10²¹ V/m² that passed our other checks, our DFT code's and VASP's sizes differed by over a quarter at 17 of 48 sites of Ni and 12 of 44 of Ir, against 4% of all others.", "At Ni1, Ni2, Ni3 and Sn, a coarser mesh of k-points may change the gradient by up to a quarter, or by 0.04 × 10²¹ V/m² where it is small."]}, "run_times": {"this_property": ["Our DFT code, r²SCAN single point with electric field gradients (8 atoms, 4,096 k-points): 26 s on 16 vCPUs (AMD EPYC).", "Our DFT code, r²SCAN single point with electric field gradients (8 atoms, 1,960 k-points): 40 s on 4 vCPUs (AMD EPYC).", "Our DFT code, r²SCAN single point (8 atoms, 968 k-points): 34 s on 4 vCPUs (AMD EPYC).", "Together these used 12 vCPU-minutes."]}}